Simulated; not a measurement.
{"formula": "C13H9N3O4Se", "space_group": "P-1", "property": "band gap", "method": {"name": "HSE06, without phonons or spin–orbit coupling, but for the values that name the coupling", "program": "dft", "known_error": ""}, "notes": ["Coordinates of k are in the reciprocal axes of the conventional cell."], "structure": {"cell": {"a": 6.56, "b": 6.749, "c": 14.837, "alpha": 97.04, "beta": 94.76, "gamma": 109.45}, "sites": [["C", "2i", 0.0068, 0.159, 0.1446], ["C", "2i", 0.0462, 0.3453, 0.739], ["C", "2i", 0.0386, 0.6658, 0.1784], ["C", "2i", 0.0571, 0.1711, 0.2406], ["C", "2i", 0.0877, 0.6805, 0.3423], ["C", "2i", 0.1723, 0.1881, 0.0917], ["C", "2i", 0.2613, 0.7076, 0.18], ["C", "2i", 0.2805, 0.2119, 0.2793], ["C", "2i", 0.3108, 0.721, 0.3422], ["C", "2i", 0.3906, 0.225, 0.1299], ["C", "2i", 0.3991, 0.7375, 0.2602], ["C", "2i", 0.446, 0.2348, 0.2217], ["C", "2i", 0.4589, 0.7424, 0.4269], ["H", "2i", 0.0643, 0.3594, 0.8859], ["H", "2i", 0.0177, 0.6673, 0.4058], ["H", "2i", 0.1595, 0.8714, 0.8847], ["H", "2i", 0.1382, 0.1827, 0.0186], ["H", "2i", 0.2186, 0.3778, 0.7378], ["H", "2i", 0.3901, 0.7449, 0.749], ["H", "2i", 0.4275, 0.2221, 0.7404], ["H", "2i", 0.4801, 0.7516, 0.5558], ["H", "2i", 0.514, 0.2449, 0.0841], ["O", "2i", 0.232, 0.7, 0.0237], ["O", "2i", 0.3506, 0.2444, 0.5744], ["O", "2i", 0.3662, 0.7432, 0.5027], ["O", "2i", 0.451, 0.2546, 0.9041], ["N", "2i", 0.0871, 0.8505, 0.6999], ["N", "2i", 0.3133, 0.2252, 0.3699], ["N", "2i", 0.3541, 0.7188, 0.094], ["Se", "2i", 0.0554, 0.1829, 0.4111]], "relaxed_in": "r²SCAN+rVV10", "starting_structure": "a measured one from the Crystallography Open Database"}, "values": {"band_gap_eV": 3.08, "gap_type": "indirect", "valence_top_at": "zone-boundary point k = (0, 0.5, 0)", "conduction_bottom_at": "zone-boundary point k = (0.5, −0.5, 0.5)", "least_direct_gap_eV": 3.11, "least_direct_gap_at": "zone-boundary point k = (0.5, −0.5, 0.5)", "band_gap_with_spin_orbit_eV": 3.08}, "ground_state": {"method": "r²SCAN+rVV10", "program": "dft", "energy_above_hull_meV_per_atom": 359, "band_gap_eV": 2.33, "magnetic_order": "none"}, "notes_on_the_results": {"notes": ["Spin–orbit coupling doesn't change the gap in r²SCAN on this structure, and so is taken not to change HSE06's.", "The remaining notes are on the crystal's structure and ground state.", "Its volume ends 7% smaller than in the measured structure from which it began. The calculation leaves out thermal and zero-point expansion."]}, "run_times": {"this_property": ["HSE06 single point with band energies (60 atoms, 18 k-points, bands at 9 k-points): 57 s on 32 vCPUs (Intel Xeon).", "r²SCAN single point, 2 runs (60 atoms): 14 s (18 k-points) and 45 s (72 k-points) on 16 vCPUs (Intel Xeon).", "r²SCAN single point with band energies, 2 runs (60 atoms, 18 k-points): 37 s (bands at 66 k-points) and 62 s (bands at 90 k-points) on 16 vCPUs (Intel Xeon).", "r²SCAN+SOC single point with band energies (60 atoms, 18 k-points, with a search for the band edges over many further k-points): 35 s on 16 vCPUs (Intel Xeon).", "Together these used 82 vCPU-minutes.", "Of these, the runs added for a study of the band edges with spin–orbit coupling (methods run: r²SCAN, r²SCAN+SOC) used 51 vCPU-minutes.", "A calculation may also rest on runs that weren't added for it."]}}